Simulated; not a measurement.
{"formula": "Cu13Si2", "space_group": "P-1", "property": "electric field gradients and quadrupole couplings", "method": {"name": "r²SCAN", "program": "dft", "known_error": "In our tests on 74 crystals, 83 quadrupole couplings of various elements lay typically 10% from the measured ones, and within 25% four times in five, though small ones can be far off."}, "notes": ["The gradients are for atoms at rest. Vzz is the tensor's principal value of largest size. A coupling is the size of eQVzz/h, for the isotope's tabulated quadrupole moment Q (Stone, IAEA, INDC(NDS)-0833, 2021). A site's number counts its element's sites in the structure's order."], "caution": "Some of these results are doubtful; see the notes after them.", "structure": {"cell": {"a": 4.388, "b": 6.223, "c": 6.746, "alpha": 71.04, "beta": 83.99, "gamma": 89.42}, "sites": [["Cu", "1a", 0, 0, 0], ["Cu", "2i", 0.1363, 0.2574, 0.2096], ["Cu", "2i", 0.2011, 0.3995, 0.807], ["Cu", "2i", 0.2632, 0.528, 0.3997], ["Cu", "2i", 0.334, 0.6632, 0.9968], ["Cu", "2i", 0.386, 0.8036, 0.5933], ["Cu", "2i", 0.4668, 0.9306, 0.1982], ["Si", "2i", 0.0751, 0.1415, 0.6084]], "relaxed_in": "r²SCAN", "starting_structure": "a calculated one from the Alexandria database"}, "values": {"sites": {"Cu1": {"Vzz_1e21_V_per_m2": 2.39, "asymmetry": 0.87, "Vzz_axis": "towards a neighbouring Si", "isotope": "63Cu", "quadrupole_coupling_size_MHz": 12.7, "highest_NQR_line_MHz": 7.11}, "Cu2": {"Vzz_1e21_V_per_m2": 1.47, "asymmetry": 0.86, "Vzz_axis": "at 64° to its shortest bond (to Cu)", "isotope": "63Cu", "quadrupole_coupling_size_MHz": 7.82, "highest_NQR_line_MHz": 4.37}, "Cu3": {"Vzz_1e21_V_per_m2": 1.07, "asymmetry": 0.46, "Vzz_axis": "towards a neighbouring Si", "isotope": "63Cu", "quadrupole_coupling_size_MHz": 5.71, "highest_NQR_line_MHz": 2.95}, "Cu4": {"Vzz_1e21_V_per_m2": 1.51, "asymmetry": 0.57, "Vzz_axis": "at 23° to its shortest bond (to Si)", "isotope": "63Cu", "quadrupole_coupling_size_MHz": 8.03, "highest_NQR_line_MHz": 4.23}, "Cu5": {"Vzz_1e21_V_per_m2": -0.26, "asymmetry": 0.51, "Vzz_axis": "at 82° to its shortest bond (to Cu)", "isotope": "63Cu", "quadrupole_coupling_size_MHz": 1.37, "highest_NQR_line_MHz": 0.713}, "Cu6": {"Vzz_1e21_V_per_m2": 1.3, "asymmetry": 0.89, "Vzz_axis": "at 42° to its shortest bond (to Cu)", "isotope": "63Cu", "quadrupole_coupling_size_MHz": 6.91, "highest_NQR_line_MHz": 3.88}, "Cu7": {"Vzz_1e21_V_per_m2": 1.47, "asymmetry": 0.17, "Vzz_axis": "at 24° to its shortest bond (to Si)", "isotope": "63Cu", "quadrupole_coupling_size_MHz": 7.82, "highest_NQR_line_MHz": 3.93}, "Si": {"Vzz_1e21_V_per_m2": 1.28, "asymmetry": 0.47}}}, "ground_state": {"method": "r²SCAN", "program": "dft", "energy_above_hull_meV_per_atom": 28, "magnetic_order": "none"}, "notes_on_the_results": {"notes": ["At Cu4, a coarser mesh of k-points changes the gradient by 6%.", "At Cu5, a coarser mesh of k-points changes the gradient by 13%.", "By Löwdin's projections, Cu1's d orbitals hold 9.76 electrons, and dxy + dx²−y² − (dxz + dyz)/2 − dz² is +0.06, with z along the axis of Vzz; Cu2's d orbitals hold 9.76 electrons, and dxy + dx²−y² − (dxz + dyz)/2 − dz² is +0.03, with z along the axis of Vzz; Cu4's d orbitals hold 9.77 electrons, and dxy + dx²−y² − (dxz + dyz)/2 − dz² is +0.04, with z along the axis of Vzz. These counts move charge from anions to cations, so they compare only between sites with like neighbours, and to about 0.03 electron. A positive imbalance makes Vzz more positive, but uneven p orbitals, which aren't counted, often outweigh it.", "At Si, a coarser mesh of k-points may change the gradient by up to a quarter, or by 0.04 × 10²¹ V/m² where it is small.", "Where the asymmetry is near 1, Vzz's sign and axis say little."]}, "run_times": {"this_property": ["r²SCAN single point with electric field gradients, 2 runs (15 atoms): 43 s (528 k-points) and 93 s (1,200 k-points) on 16 vCPUs (AMD EPYC).", "r²SCAN single point (15 atoms, 528 k-points): 60 s on 16 vCPUs (AMD EPYC).", "Together these used 52 vCPU-minutes."]}}